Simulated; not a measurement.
{"formula": "C10H10Br6CuN2", "space_group": "P-1", "property": "band gap", "method": {"name": "HSE06, without phonons or spin–orbit coupling", "program": "dft", "known_error": "In our tests on 44 magnetic insulators of 3d metals, HSE06 missed the measured gap, mostly an edge of absorption, by 0.7 eV on average, and was usually too wide."}, "notes": ["The least direct gap is taken within one spin.", "Coordinates of k are in the reciprocal axes of the conventional cell.", "The remaining notes are on the crystal's structure and ground state.", "r²SCAN binds monovalent Cu in halides too weakly against divalent Cu and the metal, by 0.3 to 0.5 eV for each Cu atom in our tests against measurement. So it makes the real CuCl, CuBr and CuI unstable, and halides with less Cu too stable.", "r²SCAN+rVV10 can choose the wrong magnetic order, or give one to a crystal that really has none."], "caution": "The crystal's structure or ground state is in some doubt; see the notes after the results.", "structure": {"cell": {"a": 6.5, "b": 8.492, "c": 15.915, "alpha": 89.82, "beta": 89.52, "gamma": 78.11}, "sites": [["N", "2i", 0.0946, 0.3559, 0.1323], ["N", "2i", 0.3994, 0.641, 0.5994], ["H", "2i", 0.0179, 0.5395, 0.8649], ["H", "2i", 0.0896, 0.7662, 0.7966], ["H", "2i", 0.181, 0.9754, 0.1967], ["H", "2i", 0.1932, 0.5974, 0.5086], ["H", "2i", 0.2802, 0.4742, 0.0596], ["H", "2i", 0.3314, 0.5776, 0.6433], ["H", "2i", 0.3398, 0.1312, 0.5622], ["H", "2i", 0.359, 0.7437, 0.3976], ["H", "2i", 0.3941, 0.3131, 0.3108], ["H", "2i", 0.483, 0.0265, 0.8823], ["Cu", "2i", 0.1975, 0.2826, 0.7585], ["C", "2i", 0.0591, 0.2229, 0.1707], ["C", "2i", 0.21, 0.083, 0.1663], ["C", "2i", 0.2698, 0.3606, 0.0883], ["C", "2i", 0.3242, 0.6544, 0.5208], ["C", "2i", 0.3461, 0.209, 0.4333], ["C", "2i", 0.3958, 0.0819, 0.122], ["C", "2i", 0.4149, 0.1951, 0.5159], ["C", "2i", 0.4236, 0.2221, 0.0825], ["C", "2i", 0.4171, 0.7356, 0.4614], ["C", "2i", 0.4406, 0.294, 0.3756], ["Br", "2i", 0.0214, 0.4228, 0.6406], ["Br", "2i", 0.0904, 0.2477, 0.9], ["Br", "2i", 0.1286, 0.1116, 0.3961], ["Br", "2i", 0.2526, 0.0133, 0.7104], ["Br", "2i", 0.3344, 0.7741, 0.9825], ["Br", "2i", 0.4226, 0.4645, 0.788]], "relaxed_in": "r²SCAN+rVV10", "starting_structure": "a measured one from the Crystallography Open Database"}, "values": {"band_gap_eV": 2.18, "gap_type": "between opposite spins", "valence_top_at": "zone-boundary point k = (0, 0, 0.5)", "conduction_bottom_at": "zone-boundary point k = (0.5, 0, 0)", "least_direct_gap_eV": 2.34, "least_direct_gap_at": "zone-boundary point k = (0, 0.5, 0.5)", "sizes_of_the_largest_moments_within_atomic_spheres_μB": {"Cu": 0.59}}, "ground_state": {"method": "r²SCAN+rVV10", "program": "dft", "energy_above_hull_meV_per_atom": 204, "band_gap_eV": 0.92, "magnetic_order": "ferromagnetic", "kind_of_order_is_decided_in_this_method": false}, "notes_on_the_results": {"notes": ["The valence top is in the majority spin, and the conduction bottom in the other.", "The remaining notes are on the crystal's structure and ground state.", "The magnetic order is undecided, since the lowest states are too close to rank with confidence.", "The gap depends on the order: in r²SCAN+rVV10 and on the same k-points, another state, with opposed spins and no net moment, has a gap that is 0.05 eV wider."]}, "run_times": {"this_property": ["HSE06 single point with band energies (58 atoms, 8 k-points, bands at 8 k-points, spin-polarised): 1.8 min on 32 vCPUs (Intel Xeon)."]}}